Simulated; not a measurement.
{"formula": "ScMgPdGa", "space_group": "F-43m", "property": "core-level binding energy in X-ray photoemission", "of": {"line": "Sc 2p3/2"}, "method": {"name": "HSE06 without the valence electrons' spin–orbit coupling, with a core electron lifted to the Fermi level on one atom in a supercell of 32 atoms, and the valence electrons relaxed (ΔSCF)", "program": "dft", "known_error": "In our tests without moments, this calculation in HSE06 missed 25 measured lines of B to Ti by 0.45 eV on average, mostly on the low side."}, "notes": ["The energies are the calculation's own, with no measured line to set their scale. In the supercell, the DFT code's search for a lower state of the electrons was off. Satellites, vibrations and surfaces are left out."], "structure": {"cell": {"a": 6.53}, "sites": [["Sc", "4a", 0, 0, 0], ["Mg", "4b", 0.5, 0.5, 0.5], ["Pd", "4c", 0.25, 0.25, 0.25], ["Ga", "4d", 0.75, 0.75, 0.75]], "relaxed_in": "r²SCAN", "starting_structure": "a calculated one from the Alexandria database"}, "values": {"binding_energy_from_the_fermi_level_eV": 398.35, "counted_from": "the Fermi level"}, "ground_state": {"method": "r²SCAN", "program": "dft", "energy_above_hull_meV_per_atom": 45, "magnetic_order": "none"}, "notes_on_the_results": {"notes": ["The same calculation in plain r²SCAN gives 400.82 eV. Part of that difference is the core's own, and alike in all of the element's crystals."]}, "run_times": {"this_property": ["HSE06 single point (4 atoms, 8×8×8 k-mesh): 10 s on 16 vCPUs (AMD EPYC).", "HSE06 ΔSCF core-level binding energy from a ground state and a spin-polarised core-hole run (32 atoms, 4×4×4 k-mesh): 94 min on 16 vCPUs (Intel Xeon).", "r²SCAN single point (4 atoms, 8×8×8 k-mesh): 7 s on 4 vCPUs (Intel Xeon).", "r²SCAN ΔSCF core-level binding energy from a ground state and a spin-polarised core-hole run (32 atoms, 4×4×4 k-mesh): 1.8 min on 16 vCPUs (Intel Xeon).", "Together these used 26 vCPU-hours."]}}